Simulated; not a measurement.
{"formula": "CsTeF5", "space_group": "Pnma", "property": "Seebeck coefficient against doping and temperature", "of": {"carriers": "electrons"}, "method": {"name": "Boltzmann equation at a constant relaxation time, on r²SCAN's bands with spin–orbit coupling", "program": "The DFT code and BoltzTraP2 26.3.1", "known_error": "In our only tests with gaps over 1 eV in r²SCAN, on three oxides and TiCoSb, whose gaps reach 2.2 eV, it fell short of all 14 measured coefficients, typically by a third. Our checks add no k-points between the lines that a note describes, so a value can occasionally be off by several times what they show, above all where many bands cross near an edge, as in a supercell."}, "notes": ["Each mass is that of one parabolic band with as many electrons and the same conductivity or Seebeck coefficient.", "The values without an axis are for grains of all orientations side by side.", "While one sign of carrier conducts, the coefficient depends on how the relaxation time changes with energy, and not on its length. The second set of values has scattering in proportion to the density of states, which in doped crystals missed measurements by more, nearly always falling short, and sometimes had the wrong sign.", "The highest power factor is sought among the dopings of 10¹⁷ to 10²¹ per cm³ that give the coefficient the carriers' own sign, and leave the Fermi level within 0.5 eV of the gap.", "Doping only moves the Fermi level in the static crystal's bands, which is crude at 10²¹ per cm³. Phonon drag and polarons are left out, and whether the crystal can be so doped or so heated isn't calculated.", "The remaining notes are on the crystal's structure and ground state.", "The gap of a halide in r²SCAN is typically 25 to 35% too narrow, by our tests."], "structure": {"cell": {"a": 10.187, "b": 6.659, "c": 8.269}, "sites": [["Cs", "4c", 0.1693, 0.25, 0.1344], ["Te", "4c", 0.069, 0.25, 0.6381], ["F", "4c", 0.2496, 0.25, 0.6937], ["F", "8d", 0.0702, 0.0382, 0.8071], ["F", "8d", 0.136, 0.0468, 0.4809]], "relaxed_in": "r²SCAN", "starting_structure": "a calculated one from the Materials Project"}, "values": {"net_doping_per_cm3": [1e+18, 1e+19, 1e+20, 1e+21], "seebeck_coefficient_microvolt_per_K": {"300 K": [-508, -312, -135, -35], "600 K": [-601, -404, -214, -67], "900 K": [-654, -456, -262, -89]}, "seebeck_coefficient_with_scattering_by_density_of_states_microvolt_per_K": {"300 K": [-459, -264, -93, null], "600 K": [-544, -347, -158, -16], "900 K": [-594, -396, -202, -35]}, "seebeck_coefficient_by_axis_microvolt_per_K": {"a": {"300 K": [-506, -310, -134, null], "600 K": [-597, -400, -210, null], "900 K": [-648, -450, -256, null]}, "b": {"300 K": [-511, -315, -138, -43], "600 K": [-608, -410, -221, -79], "900 K": [-664, -466, -272, -102]}, "c": {"300 K": [-506, -310, -132, -23], "600 K": [-597, -399, -209, -54], "900 K": [-646, -448, -254, -77]}}, "conductivity_over_relaxation_time_1e18_per_ohm_m_s": {"300 K": [0.025, 0.24, 2.4, 18], "600 K": [0.022, 0.22, 2.2, 16], "900 K": [0.02, 0.2, 1.9, 15]}, "conductivity_over_relaxation_time_by_axis_1e18_per_ohm_m_s": {"a": {"300 K": [0.03, 0.3, 2.9, 21], "600 K": [0.027, 0.27, 2.6, null], "900 K": [0.023, 0.23, 2.2, null]}, "b": {"300 K": [0.025, 0.25, 2.5, 21], "600 K": [0.024, 0.24, 2.4, 20], "900 K": [0.022, 0.22, 2.2, 18]}, "c": {"300 K": [0.018, 0.18, 1.7, 13], "600 K": [0.016, 0.16, 1.6, 11], "900 K": [0.014, 0.14, 1.3, 9.5]}}, "fermi_level_above_the_conduction_band_bottom_eV": {"300 K": [-0.09, -0.02, 0.06, 0.27], "600 K": [-0.23, -0.11, 0.02, 0.25], "900 K": [-0.41, -0.22, -0.04, 0.23]}, "conductivity_mass_in_electron_masses": {"300 K": [1.1, 1.2, 1.2, 1.5], "600 K": [1.3, 1.3, 1.3, 1.7], "900 K": [1.4, 1.4, 1.5, 1.9]}, "seebeck_mass_in_electron_masses": {"300 K": [1.1, 1.1, 1.1, null], "600 K": [1.2, 1.2, 1.2, 1.1], "900 K": [1.2, 1.2, 1.2, 1.1]}, "highest_power_factor_over_relaxation_time_1e10_W_per_m_K2_s": {"300 K": 4.3, "600 K": 11, "900 K": 16}, "doping_at_that_power_factor_per_cm3": {"300 K": 1e+20, "600 K": 3e+20, "900 K": 3e+20}, "seebeck_coefficient_at_that_power_factor_microvolt_per_K": {"300 K": -137, "600 K": -145, "900 K": -165}, "gap_of_these_bands_eV": 5.41}, "ground_state": {"method": "r²SCAN", "program": "dft", "energy_above_hull_meV_per_atom": 0, "magnetic_order": "none"}, "notes_on_the_results": {"notes": ["The bands have a gap of 5.41 eV, against a gap of 5.48 eV without spin–orbit coupling.", "Within 0.3 eV of their bottom, the conduction bands have minima at Γ (one valley).", "The sums count the calculated bands' states within 1.2 eV of the band edges, with BoltzTraP2's limit on the Fermi function's argument (fd._FD_XMAX) set to 60. For the second set, our script finds the mean squared velocity at each energy in bins of 0.005 meV, on up to eight randomly shifted k-meshes.", "BoltzTraP2 interpolated the bands from 196 k-points that symmetry leaves distinct, and misses further points near the edges by about 1 meV. The crystal's lattice planes lie up to 10.2 Å apart, so each k-point near a band edge was put on a line of 12 across the zone, at right angles to those planes. As a check, the sums were repeated with lines of half as many, and with a Fourier series that is smoother from one line to the next, each time with other random shifts. That changes the given tables of Seebeck coefficients and conductivities by 5% or less, with a coefficient's size taken as at least 86 μV/K and at most 500. Any that it changes by over 5%, or doesn't give, is null, as is an axis's coefficient wherever its conductivity is. So is any mass or power factor that rests on one, or itself changes by over 10%, or whose best doping isn't settled."]}, "run_times": {"this_property": ["r²SCAN+SOC single point with band energies, 2 runs (28 atoms, 24 k-points): 19 s (bands at 20 k-points) and 2.4 min (bands at 85 k-points) on 16 vCPUs.", "r²SCAN+SOC single point with band energies (28 atoms, 24 k-points, bands at 121 k-points): 4.5 min on 16 vCPUs (Intel Xeon).", "BoltzTraP2, band interpolation and Boltzmann transport, 3 runs (28 atoms, 10 bands): from 24 s (103 irreducible k-points) to 27 s (196 irreducible k-points) on 4 vCPUs (Intel Xeon), summing to 76 s.", "BoltzTraP2, band interpolation and search for valleys (28 atoms, 10 bands, 81 irreducible k-points): 1 s on 4 vCPUs (AMD EPYC).", "Together these used 2.0 vCPU-hours."]}}